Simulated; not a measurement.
{"material": "amorphous Si₄O₅N₂", "defect": "Bi in place of Si", "method": "These results are calculated by density functional theory, in the hybrid HSE06 unless a key names another functional. The film is modelled by 6 periodic cells, with no surface, which were chosen from 32 for a low energy, a wide gap and few dangling bonds. First learned NEP potentials quenched them from the melt at about 4 K/ps and a chosen density, with springs against gas molecules, and the learned PET-MAD-S 1.6 annealed those. r²SCAN then aged each by keeping whichever of over 100 local disturbances lowered it, and r²SCAN+rVV10 relaxed it to zero stress. Plain r²SCAN then relaxed its atoms once more. Each site is a random Si atom of a cell. The film only relaxes about the defect, and isn't melted or annealed with it, so an impurity that was there during growth may be bonded otherwise. Our plane-wave PAW DFT code relaxed each charge at fixed volume and spin, first in r²SCAN (500 eV) from distorted starts and from the neighbouring charges' structures, and then in HSE06 (450 eV) from the best of those, at the k-point (¼, ¼, ¼), with Γ too for the band edges. Spin–orbit coupling and zero-point motion are left out. Charged cells have Kumagai and Oba's correction, and vertical levels that of Gake et al., both in our own code, with the film's dielectric constants from perturbation theory in r²SCAN, at Γ in one to three of its cells.", "known_error": "In our tests, mostly on vacancies, H and main-group guests in oxides and nitrides, a site's thermodynamic level in HSE06 moved by 0.05 eV in VASP at the same structures (root mean square), by 0.2 in a cell four times as large, and by 0.2 with 60% more starts, which moved a mean of six sites by 0.1. Most hardly moved, and a few by 1 eV or more. Those starts moved HSE06's vertical levels by 0.4 eV, and formation energies in both HSE06 and r²SCAN by 0.2, apart from two sites in Si₃N₄. Where we compared them, HSE06's gaps of such cells lay from about 1.5 eV under measured ones (SiO₂ and AlN) to about 1 over (Nb₂O₅), so whether a level near an edge is in a real film's gap isn't settled.", "check_against_measurements": "We found no measured level of an identified defect in an amorphous nitride. In HSE06, eleven vertical levels in amorphous oxides were 0.9 eV from measured absorption, photoemission and detrapping energies (root mean square), which misses our bar of 0.6, though an absorption also has the attraction that these leave out. The error in a change was 1.2 eV, against 2.1 for predicting none. HSE06's thermodynamic levels in two silicate glasses failed against redox potentials in melts: under 80% of pairs were in order, and changes were worse than predicting none. A melt compensates each charge and these cells don't, and the errors follow the defect's charge, by about 1 eV for each unit.", "warnings": ["Some of these results are doubtful; see the notes after them."], "definitions": "A level is the Fermi level at which two relaxed charges are equal in energy, whatever barrier lies between them. A vertical level keeps the atoms of its first charge, and has no attraction between electron and hole. Each method's edges are its own highest filled and lowest empty levels of the same cell with nothing added. They can be tail states, and they and the film's own traps can lie on the miscoordinated atoms that a fast quench leaves. U is the level at which a charge gains an electron less that at which it loses one. It is given only at sites where every carrier is on or beside the defect, and the spin on the Bi changes in both steps with no bond between anions made or broken, so its mean needn't be the difference of the mean levels. A carrier counts as spread if under about half of it lies in a sphere of 15 atoms' volume. So small a cell can't hold a shallow, hydrogen-like state. A state with no unpaired electron is spin-restricted. Each method has its own state of each charge, which is the lowest that it found, except that one with a spread carrier has to be 0.7 eV lower to count, and one with a carrier trapped elsewhere 0.5 eV. Charges that weren't tried can be lower, as the film itself can trap further carriers. A bond is any contact within 0.45 Å of the covalent radii's sum that no third atom bridges at over 80°. Formation energies have the Fermi level at the method's own valence edge, and exchange atoms with rhombohedral Bi and Si. They leave out what the glass itself gained, where undoing the defect shows a gain. If the Bi held all the change, its formal valence would be the charge plus 4. An atom's spin or share is that in its Voronoi cell.", "charges_tried": ["+1", "0", "−1", "−2"], "site": "6 of 6", "place_angstrom": [0.88, 10.41, 1.33], "bonds_of_the_Si_that_was_there_in_r2scan": "O at 1.61, O at 1.65, O at 1.65, N at 1.74 Å", "the_host_cells_atoms_by_number_of_bonds_in_r2scan": {"N": {"2": 1, "3": 19}, "O": {"2": 50}, "Si": {"3": 1, "4": 39}}, "structure_before_relaxing_made_from_the_r2scan_host": {"lattice_angstrom": [[11.639, 0.125, -0.219], [0.125, 11.409, -0.137], [-0.219, -0.137, 11.221]], "positions_angstrom": {"N1": [8.12, 10.41, 4.03], "N2": [9.36, 0.56, 6.52], "N3": [5.11, 6.68, 9.82], "N4": [4.92, 9.62, 1.82], "N5": [10.39, 4.58, 4.05], "N6": [7.69, 3.04, 0.42], "N7": [8.94, 5.2, 1.93], "N8": [-0.1, 7.8, 9.24], "N9": [3.77, 2.01, 8.81], "N10": [6.03, 2.82, 7.15], "N11": [2.62, 10.43, 1.35], "N12": [6.72, 1.04, 2.52], "N13": [0.15, 7.5, 0.45], "N14": [10.82, 1.34, 8.37], "N15": [5.14, 2.8, 1.83], "N16": [5.77, 8.65, 4.25], "N17": [9.09, 8.79, 10.3], "N18": [6.52, 9.17, 8.76], "N19": [7.24, 10.09, 6.27], "N20": [10.32, 3.21, 6.05], "O21": [1.63, 0.79, 9.92], "O22": [9.0, 10.52, 8.47], "O23": [10.14, 2.74, 1.54], "O24": [1.78, 6.83, 2.58], "O25": [3.99, 0.15, 11.02], "O26": [11.39, 1.98, 3.76], "O27": [6.8, 8.66, 0.02], "O28": [10.94, 6.97, 2.81], "O29": [6.47, 1.94, 9.36], "O30": [1.51, 8.33, 7.02], "O31": [6.81, 4.61, 9.1], "O32": [7.72, 3.83, 5.15], "O33": [6.71, 7.11, 2.31], "O34": [9.65, 4.24, 10.77], "O35": [1.25, 3.5, 5.06], "O36": [3.26, 4.7, 9.05], "O37": [4.26, 7.05, 2.67], "O38": [3.21, 3.71, 6.64], "O39": [8.88, 7.87, 1.41], "O40": [0.13, 2.66, 10.81], "O41": [3.54, 6.96, 7.78], "O42": [3.2, 2.75, 0.05], "O43": [8.24, 10.43, 1.23], "O44": [1.72, 5.82, 6.23], "O45": [9.09, 5.71, 6.29], "O46": [4.17, 9.08, 10.32], "O47": [1.31, 2.94, 8.44], "O48": [11.62, 4.85, 1.42], "O49": [5.34, 0.11, 7.84], "O50": [7.44, 6.06, 0.03], "O51": [4.67, 9.39, 6.62], "O52": [8.29, 7.85, 5.11], "O53": [3.16, 5.06, 4.18], "O54": [0.12, 10.09, -0.1], "O55": [5.31, 2.63, 4.48], "O56": [4.01, 0.62, 3.23], "O57": [0.45, 9.22, 2.4], "O58": [0.14, 0.42, 1.9], "O59": [3.25, 4.86, 1.61], "O60": [8.62, 7.87, 7.78], "O61": [3.39, 7.6, 5.29], "O62": [9.38, 0.69, 2.84], "O63": [10.71, 7.83, 6.32], "O64": [7.2, 1.27, 5.3], "O65": [5.22, 4.52, -0.13], "O66": [11.38, 10.12, 7.49], "O67": [0.38, 5.12, 10.25], "O68": [3.37, 9.87, 4.19], "O69": [2.34, 6.84, 10.17], "O70": [8.63, 2.96, 8.0], "Si71": [11.46, 4.39, -0.17], "Si72": [0.51, 1.89, 9.44], "Si73": [4.17, 3.78, 0.84], "Si74": [3.1, 5.95, 2.8], "Si75": [10.68, 1.49, 2.4], "Si76": [2.38, 4.53, 5.5], "Si77": [6.56, 2.73, 5.54], "Si78": [10.83, 8.68, 10.42], "Si79": [4.06, 10.2, 0.36], "Si80": [3.13, 1.33, 10.28], "Si81": [7.97, 6.51, 1.48], "Si82": [9.78, 2.12, 7.2], "Si83": [5.96, 10.03, 7.37], "Si84": [7.32, 9.12, 4.83], "Si85": [7.12, 3.17, 8.47], "Si86": [9.25, 4.4, 5.37], "Si87": [10.52, 5.41, 2.57], "Si88": [3.54, 6.28, 9.24], "Si89": [11.34, 3.29, 4.67], "Si90": [5.46, 8.11, 2.62], "Si91": [0.43, 7.6, 2.13], "Si92": [8.14, 11.36, 5.52], "Si93": [6.05, 5.34, 10.33], "Si94": [9.06, 3.79, 0.85], "Si95": [4.32, 8.9, 5.12], "Si96": [8.29, 9.09, 8.79], "Si97": [2.52, 7.18, 6.57], "Si98": [2.87, 3.36, 8.21], "Si99": [8.32, 9.03, 0.45], "Si100": [0.73, 6.69, 10.3], "Si101": [0.03, 8.41, 7.64], "Si102": [8.13, 11.3, 2.59], "Si103": [9.18, 7.32, 6.36], "Si104": [5.59, 8.34, 9.97], "Si105": [10.26, 11.23, 7.73], "Si106": [6.69, 2.3, 1.39], "Si107": [5.2, 1.7, 3.16], "Si108": [5.31, 1.65, 8.22], "Si109": [3.7, 10.49, 2.74], "Bi110": [0.88, 10.41, 1.33]}}, "gap_in_hse06_ev": 5.7, "gap_in_r2scan_ev": 4.69, "levels": [{"charges": "+1/0", "above_valence_edge_in_hse06_ev": 1.06, "below_conduction_edge_in_hse06_ev": 4.64, "above_valence_edge_in_r2scan_ev": 0.4}, {"charges": "0/−1", "above_valence_edge_in_hse06_ev": 1.56, "below_conduction_edge_in_hse06_ev": 4.14, "above_valence_edge_in_r2scan_ev": 0.94}, {"charges": "−1/−2", "above_valence_edge_in_hse06_ev": 4.81, "below_conduction_edge_in_hse06_ev": 0.89, "above_valence_edge_in_r2scan_ev": 4.04, "notes_on_hse06": ["Here a carrier lies mainly on the film's atoms beyond the defect's first neighbours at charge −2, in a trap that the film has anyway or that the defect made."]}], "vertical_levels": [{"from_charge": "+1", "to_charge": "0", "above_valence_edge_in_hse06_ev": 2.21, "below_conduction_edge_in_hse06_ev": 3.49}, {"from_charge": "0", "to_charge": "+1", "above_valence_edge_in_hse06_ev": -0.06, "below_conduction_edge_in_hse06_ev": 5.76, "notes_on_hse06": ["Here it lies within the valence band."]}, {"from_charge": "0", "to_charge": "−1", "above_valence_edge_in_hse06_ev": 3.11, "below_conduction_edge_in_hse06_ev": 2.59}], "u_by_charge_in_hse06_ev": {"0": 0.5}, "states_in_hse06": [{"charge": "+1", "unpaired_electrons": 0, "lowest_of_the_charges_tried_at_fermi_levels": "below 1.06 eV", "formation_energy_in_r2scan_ev": 6.48, "correction_included_in_hse06_ev": 0.54, "bonds_of_the_added_Bi": "O at 1.97, O at 2.00, O at 2.02, N at 2.03 Å", "other_minima": [{"uncorrected_energy_over_this_in_hse06_ev": 0.81, "unpaired_electrons": 2, "carriers": "some trapped elsewhere in the film"}], "unpaired_electrons_tried_in_either_method": [0, 2], "starts": {"HSE06": 2, "r²SCAN": 15}, "largest_force_ev_per_angstrom": 0.043, "relaxed_positions_of_atoms_that_moved_over_0.15_angstrom": {"N4": [5.13, 9.64, 1.84], "N6": [7.69, 3.09, 0.28], "N11": [2.92, 10.25, 1.42], "N12": [6.9, 1.15, 2.5], "N13": [0.24, 7.71, 0.47], "N17": [8.99, 8.68, 10.27], "O23": [9.99, 2.81, 1.67], "O26": [11.12, 1.92, 3.92], "O43": [8.06, 10.37, 1.18], "O54": [-0.31, 10.25, -0.31], "O56": [4.22, 0.64, 3.24], "O57": [0.35, 9.16, 2.66], "O58": [0.35, 0.95, 1.9], "O62": [9.59, 0.39, 2.5], "O67": [0.41, 5.22, 10.39], "O68": [3.5, 9.92, 4.22], "Si79": [4.3, 10.2, 0.34], "Si107": [5.36, 1.77, 3.16], "Si109": [3.97, 10.51, 2.82]}}, {"charge": "0", "unpaired_electrons": 1, "carriers": "on or beside the defect", "lowest_of_the_charges_tried_at_fermi_levels": "above 1.06 eV and below 1.56 eV", "formation_energy_in_r2scan_ev": 6.88, "bonds_of_the_added_Bi": "O at 2.05, N at 2.10, O at 2.12, O at 2.15 Å", "atoms_with_most_spin": [{"atom": "O54", "spin": 0.24, "from_the_added_atom_angstrom": 2.2, "bonds": "Si at 1.63, Bi at 2.15 Å"}, {"atom": "Bi110", "spin": 0.19}, {"atom": "O57", "spin": 0.18, "from_the_added_atom_angstrom": 2.1, "bonds": "Si at 1.62, Bi at 2.12 Å"}, {"atom": "N11", "spin": 0.15, "from_the_added_atom_angstrom": 2.1, "bonds": "Si at 1.72, Si at 1.72, Bi at 2.10 Å"}], "unpaired_electrons_tried_in_either_method": [1], "starts": {"HSE06": 1, "r²SCAN": 17}, "largest_force_ev_per_angstrom": 0.038, "relaxed_positions_of_atoms_that_moved_over_0.15_angstrom": {"N4": [5.15, 9.62, 1.84], "N6": [7.7, 3.12, 0.26], "N11": [2.96, 10.55, 1.41], "N12": [6.99, 1.17, 2.51], "N13": [0.21, 7.72, 0.46], "N17": [8.99, 8.67, 10.26], "N20": [10.34, 3.32, 6.22], "O23": [9.91, 2.81, 1.75], "O25": [4.14, 0.16, 10.93], "O26": [11.04, 1.94, 4.02], "O54": [-0.27, 10.26, -0.54], "O55": [5.44, 2.78, 4.44], "O56": [4.37, 0.6, 3.39], "O57": [0.49, 9.11, 2.75], "O58": [0.42, 1.1, 2.0], "O62": [9.68, 0.36, 2.5], "O67": [0.43, 5.2, 10.44], "Si75": [10.67, 1.62, 2.49], "Si78": [10.72, 8.69, 10.32], "Si79": [4.29, 10.25, 0.37], "Si102": [8.27, 11.28, 2.51], "Si106": [6.8, 2.33, 1.29], "Si107": [5.45, 1.76, 3.18], "Si109": [3.99, 10.53, 2.8], "Bi110": [0.86, 10.58, 1.27]}}, {"charge": "−1", "unpaired_electrons": 0, "carriers": "on or beside the defect", "lowest_of_the_charges_tried_at_fermi_levels": "above 1.56 eV and below 4.81 eV", "formation_energy_in_r2scan_ev": 7.81, "correction_included_in_hse06_ev": 0.08, "bonds_of_the_added_Bi": "O at 2.06, N at 2.11, O at 2.15 Å", "unpaired_electrons_tried_in_either_method": [0, 2], "starts": {"HSE06": 1, "r²SCAN": 30}, "largest_force_ev_per_angstrom": 0.031, "relaxed_positions_of_atoms_that_moved_over_0.15_angstrom": {"N2": [9.36, 0.54, 6.73], "N4": [5.11, 9.6, 1.83], "N5": [10.38, 4.67, 4.21], "N8": [-0.18, 7.7, 9.06], "N11": [2.95, 10.65, 1.39], "N12": [7.0, 1.13, 2.53], "N13": [0.18, 7.95, 0.32], "N14": [10.86, 1.31, 8.51], "N17": [8.94, 8.67, 10.2], "N20": [10.31, 3.3, 6.28], "O22": [8.73, 10.6, 8.51], "O23": [9.97, 2.8, 1.8], "O24": [1.76, 6.8, 2.28], "O25": [4.18, 0.15, 10.9], "O26": [10.96, 1.94, 4.1], "O40": [0.24, 2.74, 10.88], "O45": [8.92, 5.76, 6.39], "O48": [11.63, 4.76, 1.59], "O53": [3.02, 5.1, 4.13], "O54": [-0.49, 10.37, -1.34], "O55": [5.45, 2.73, 4.48], "O56": [4.38, 0.56, 3.42], "O57": [0.55, 9.23, 2.62], "O58": [0.5, 1.07, 2.19], "O60": [8.64, 8.0, 7.66], "O62": [9.7, 0.35, 2.49], "O63": [10.72, 7.64, 6.18], "O66": [11.1, 10.0, 7.21], "O67": [0.39, 5.29, 10.52], "O70": [8.65, 2.91, 8.18], "Si71": [11.53, 4.42, -0.03], "Si75": [10.71, 1.59, 2.55], "Si78": [10.66, 8.79, 10.06], "Si79": [4.27, 10.26, 0.38], "Si82": [9.8, 2.06, 7.35], "Si86": [9.24, 4.45, 5.53], "Si89": [11.25, 3.32, 4.85], "Si100": [0.7, 6.85, 10.29], "Si101": [-0.04, 8.35, 7.48], "Si102": [8.31, 11.25, 2.55], "Si105": [10.29, 11.09, 8.12], "Si107": [5.46, 1.72, 3.21], "Si109": [3.94, 10.53, 2.77], "Bi110": [0.87, 10.68, 1.07]}}, {"charge": "−2", "unpaired_electrons": 1, "carriers": "some trapped elsewhere in the film", "lowest_of_the_charges_tried_at_fermi_levels": "above 4.81 eV", "formation_energy_in_r2scan_ev": 11.85, "correction_included_in_hse06_ev": 0.68, "bonds_of_the_added_Bi": "O at 2.06, N at 2.11, O at 2.16 Å", "atoms_with_most_spin": [{"atom": "Si106", "spin": 0.62, "from_the_added_atom_angstrom": 6.2, "bonds": "N at 1.63, N at 1.80, N at 1.80 Å"}], "other_minima": [{"uncorrected_energy_over_this_in_hse06_ev": 0.99, "unpaired_electrons": 1, "carriers": "on or beside the defect"}], "unpaired_electrons_tried_in_either_method": [1], "starts": {"HSE06": 2, "r²SCAN": 17}, "largest_force_ev_per_angstrom": 0.009, "relaxed_positions_of_atoms_that_moved_over_0.15_angstrom": {"N2": [9.36, 0.53, 6.75], "N4": [5.14, 9.61, 1.86], "N5": [10.4, 4.67, 4.23], "N8": [-0.18, 7.7, 9.08], "N11": [3.01, 10.73, 1.45], "N12": [7.07, 1.13, 2.55], "N13": [0.18, 7.94, 0.33], "N14": [10.84, 1.32, 8.52], "N15": [5.26, 2.6, 1.74], "N17": [8.95, 8.67, 10.22], "N20": [10.34, 3.3, 6.29], "O22": [8.73, 10.6, 8.53], "O23": [9.96, 2.77, 1.82], "O24": [1.79, 6.76, 2.25], "O25": [4.12, 0.11, 10.82], "O26": [10.97, 1.93, 4.11], "O34": [9.69, 4.23, 10.94], "O43": [8.17, 10.29, 1.27], "O45": [8.96, 5.76, 6.43], "O48": [11.63, 4.74, 1.61], "O54": [-0.49, 10.37, -1.32], "O55": [5.52, 2.79, 4.42], "O56": [4.52, 0.57, 3.51], "O57": [0.62, 9.2, 2.63], "O58": [0.5, 1.07, 2.19], "O59": [3.4, 4.75, 1.66], "O60": [8.63, 8.0, 7.69], "O62": [9.74, 0.29, 2.53], "O63": [10.72, 7.66, 6.19], "O66": [11.12, 10.01, 7.23], "O67": [0.34, 5.28, 10.54], "O70": [8.64, 2.93, 8.15], "Si71": [11.48, 4.41, 0.0], "Si73": [4.28, 3.65, 0.88], "Si75": [10.71, 1.57, 2.56], "Si78": [10.67, 8.8, 10.08], "Si79": [4.29, 10.28, 0.4], "Si82": [9.79, 2.06, 7.35], "Si86": [9.27, 4.45, 5.55], "Si89": [11.26, 3.31, 4.85], "Si101": [-0.04, 8.36, 7.5], "Si102": [8.31, 11.25, 2.57], "Si105": [10.28, 11.1, 8.13], "Si106": [6.74, 1.93, 0.97], "Si107": [5.58, 1.75, 3.16], "Si109": [4.03, 10.59, 2.82], "Bi110": [0.93, 10.68, 1.1]}}], "notes_on_the_results": {"warnings": ["HSE06 often shares a hole between two O in silica, as at five of our six sites of Al there, where spin resonance finds it on one."]}}